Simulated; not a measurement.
{"formula": "Na3YBi2Se6", "space_group": "C2/m", "property": "refractive index and optical absorption", "method": {"name": "r²SCAN with spin–orbit coupling, by independent particles, with the shift that would give HSE06's gap without the coupling, and without excitons, local fields or phonons", "program": "dft", "known_error": "In our tests it missed 15 measured gaps of compounds of Tl, Pb or Bi by 0.4 eV on average, mostly too low, and eight refractive indices were 4% too high."}, "notes": ["Each transition is smeared by 0.1 eV, which limits how well an onset is placed.", "The remaining notes are on the crystal's structure and ground state.", "Without spin–orbit coupling, the gap in r²SCAN+rVV10 of a compound of Pb, Bi or Po can be far wider than the real one, as it is in PbTe and Bi₂Te₃.", "With spin–orbit coupling a gap in r²SCAN+rVV10 is usually too narrow, so it needn't be nearer the real one than the gap without."], "caution": "Some of these results are doubtful; see the notes after them.", "structure": {"cell": {"a": 7.217, "b": 12.501, "c": 7.323, "beta": 109.16}, "sites": [["Na", "2a", 0, 0, 0], ["Na", "4g", 0, 0.3284, 0], ["Y", "2d", 0, 0.5, 0.5], ["Bi", "4h", 0, 0.1659, 0.5], ["Se", "4i", 0.2529, 0, 0.7397], ["Se", "8j", 0.2428, 0.3365, 0.7381]], "relaxed_in": "r²SCAN+rVV10", "starting_structure": "a calculated one from the Alexandria database"}, "values": {"refractive_index_at_long_wavelengths": 2.98, "electronic_permittivity": 8.9, "refractive_index_at_589_nm": 4.1, "refractive_index_at_589_nm_by_polarisation": {"perpendicular to the ab plane": 3.47, "along b": 4.38, "along a": 4.39}, "birefringence_at_long_wavelengths": 0.295, "birefringence_at_589_nm": 0.923, "abbe_number": null, "onset_of_direct_absorption_at_1_per_μm_eV": 2.03, "onset_above_band_gap_eV": 0.28, "onset_of_direct_absorption_at_10_per_μm_eV": 2.16, "direct_absorption_at_589_nm_per_μm": 4.1, "efficiency_of_an_ideal_solar_cell_0.5_μm_thick_by_direct_absorption_percent": 18.3}, "ground_state": {"method": "r²SCAN+rVV10", "program": "dft", "energy_above_hull_meV_per_atom": 2, "magnetic_order": "none"}, "notes_on_the_results": {"notes": ["Every transition is moved up by 0.26 eV, which without the coupling would make the least direct gap 2.65 eV, as in HSE06. The coupling narrows r²SCAN's least direct gap by 0.62 eV, to 1.77 eV, which the shift makes 2.03 eV. It narrows r²SCAN's band gap by 0.62 eV, and the same change turns the 2.38 eV in HSE06 into 1.76 eV.", "The absorption at 589 nm is rough: near that height above the edge, a sum on this k-mesh without the coupling can give over three times the converged absorption. The absorption that is given below without the coupling is the converged one.", "The polarisations' onsets lie close together: their spread, from where one reaches 1 per μm to where all do, is 0.04 eV.", "Up to 9 eV, the mean ε₂, smoothed by 0.1 eV, has peaks of 7.9 at 2.4 eV, 11 at 3.2 eV, 11 at 4.7 eV and 5.3 at 6.6 eV.", "Light of 589 nm lies above the direct gap, so the index there is the real part of a complex one, which we haven't tested and which can change fast with the wavelength. The mean index doesn't rise from 656 nm to 486, where it is 3.58 and 3.37, so it has no Abbe number.", "Sunlight (AM1.5G) offers 20.8 mA/cm² above the band gap of 1.76 eV, of which a film 500 nm thick on a mirror, with no reflection at its front, absorbs 13.7 by direct transitions. With only the radiative loss of a perfect absorber with that gap, a film's efficiency would be 18.3%.", "Without the coupling, by the same functional and shift, absorption would reach 1 per μm at 2.81 eV, which is 0.43 eV above its band gap of 2.38 eV; the index at 589 nm would be 3.23; a film's efficiency would be 6.4%."]}, "run_times": {"this_property": ["r²SCAN single point, 2 runs (12 atoms): 7 s (36 k-points) and 14 s (5×5×5 k-mesh) on 4 vCPUs (AMD EPYC).", "r²SCAN single point with band energies (12 atoms, 36 k-points, bands at 80 k-points): 8 s on 16 vCPUs (AMD EPYC).", "r²SCAN single point with band energies (12 atoms, 36 k-points, bands at 22 k-points): 14 s on 4 vCPUs (AMD EPYC).", "HSE06 single point with band energies (12 atoms, 36 k-points, bands at 4 k-points): 19 s on 16 vCPUs (AMD EPYC).", "r²SCAN+SOC single point with band energies (12 atoms, 36 k-points, with a search for the band edges over many further k-points): 22 s on 16 vCPUs (Intel Xeon).", "r²SCAN+SOC single point with independent-particle optics (12 atoms, 108 k-points, 864-point k-mesh for the optics, 288 bands): 6.4 min on 16 vCPUs (AMD EPYC).", "r²SCAN single point with independent-particle optics (12 atoms, 108 k-points, 864-point k-mesh for the optics, 144 bands): 63 s on 16 vCPUs (AMD EPYC).", "r²SCAN single point with independent-particle optics (12 atoms, 4×4×4 k-mesh, 144 bands, k·p interpolation between the k-points): 44 s on 4 vCPUs (AMD EPYC).", "Together these used 2.3 vCPU-hours."]}}